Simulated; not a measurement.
{"formula": "Cu4HfSe4", "space_group": "I-42m", "property": "band gap", "method": {"name": "HSE06, without phonons or spin–orbit coupling, but for the values that name the coupling", "program": "dft", "known_error": "In our tests on nine compounds of Cu with an early transition metal, HSE06 was usually too wide, by 0.3 eV on average, and in two such oxides of Ag it was within 0.25."}, "notes": ["The change that spin–orbit coupling makes to the gap is from HSE06 made self-consistent with it."], "values": {"band_gap_eV": 2.44, "gap_type": "direct", "valence_top_at": "Γ", "conduction_bottom_at": "Γ", "least_direct_gap_eV": 2.44, "band_gap_with_spin_orbit_eV": 2.41, "least_direct_gap_with_spin_orbit_eV": 2.41}, "structure": {"cell": {"a": 5.704, "c": 11.436}, "sites": [["Cu", "4c", 0, 0.5, 0], ["Cu", "4e", 0, 0, 0.2449], ["Hf", "2a", 0, 0, 0], ["Se", "8i", 0.2446, 0.2446, 0.3729]], "relaxed_in": "r²SCAN", "starting_structure": "a calculated one from the Alexandria database"}, "ground_state": {"method": "r²SCAN", "program": "dft", "energy_above_hull_meV_per_atom": 48, "band_gap_eV": 1.54, "band_gap_with_spin_orbit_eV": 1.54, "magnetic_order": "none"}, "run_times": {"this_property": ["HSE06 single point with band energies (9 atoms, 75 k-points, bands at 5 k-points): 46 s on 16 vCPUs (AMD EPYC).", "HSE06 single point (9 atoms, 16 k-points): 9 s on 16 vCPUs (AMD EPYC).", "HSE06+SOC single point (9 atoms, 16 k-points): 44 s on 16 vCPUs (AMD EPYC).", "Together these used 26 vCPU-minutes."]}}